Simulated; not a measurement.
{"formula": "Ni3AuO", "space_group": "Pm-3m", "property": "magnetic ground state among collinear orders", "method": {"name": "r²SCAN", "program": "dft", "known_error": "On metals of V to Ni other than oxides and halides in our tests, it told rightly whether a magnet has a net moment or is an antiferromagnet in 82 of 96, made strong magnets' net moments 14% too large on average, and gave moments to 13 of 22 that have no magnetic order. Its competing phases and elements may have used any of our builds. Put on one zero, their energies agreed within 0.13 meV per atom in nine of ten, but about one magnetic run in fifty ended in another state."}, "notes": ["The moments are spins alone, and a site's is that within a sphere whose radius is about 0.4 of its atom's shortest bond.", "The values with spin–orbit coupling rest on a further run, with no atom moved and the spins started along c. All the others leave it out.", "Plain r²SCAN's moments in the antiferromagnetic metals that we tested were about right where the measured ones are large, but 1 to 2 μB too high where those are about 2 μB or less. Plain r²SCAN also gives moments, small or large, to many metals that have no magnetic order."], "caution": "Some of these results are doubtful; see the notes after them.", "structure": {"cell": {"a": 3.864}, "sites": [["Ni", "3c", 0, 0.5, 0.5], ["Au", "1a", 0, 0, 0], ["O", "1b", 0.5, 0.5, 0.5]], "relaxed_in": "r²SCAN", "starting_structure": "a calculated one from the Alexandria database"}, "values": {"magnetic_order": "antiferromagnetic", "kind_of_order_is_decided_in_this_method": true, "net_moment_μB_per_formula_unit": 0.0, "site_moments_μB": {"Ni": [0.72, -0.72]}, "with_spin_orbit": {"sizes_of_spin_moments_μB": {"Ni": 0.72}}, "without_it_on_the_same_k_points": {"sizes_of_spin_moments_μB": {"Ni": 0.72}}, "list_of_orders": [{"order": "the ground state's order (spins opposed in half of the Ni–Ni pairs at 2.71 Å and all of the bridged Ni–Ni pairs at 3.83 Å)", "energy_meV_per_magnetic_atom": -29}, {"order": "spins opposed in 2/3 of the Ni–Ni pairs at 2.71 Å and none of the bridged Ni–Ni pairs at 3.83 Å (0.5 μB on Ni)", "energy_meV_per_magnetic_atom": -7.0}, {"order": "spins opposed in all of the bridged Ni–Ni pairs at 3.83 Å (0.6 μB on only 1/3 of the Ni)", "energy_meV_per_magnetic_atom": -4.3}, {"order": "parallel spins (0.2 μB on Ni)", "energy_meV_per_magnetic_atom": 0}]}, "ground_state": {"method": "r²SCAN", "program": "dft", "energy_above_hull_meV_per_atom": 209}, "notes_on_the_results": {"notes": ["By their coarse meshes of k-points, the list's energies can be several meV off.", "Spins are opposed in half of the Ni–Ni pairs at 2.73 Å and in all at 3.86 Å. The spins form alternating (111) layers, 2.2 Å apart. The pairs that O bridges at over 140° are Ni–O–Ni at 3.86 Å (180°), all opposed.", "This is the lowest state found from seven collinear starts. The list's distances and energies, per Ni, are from rougher runs with fewer k-points, on the structure relaxed from parallel spins. With the two compared states relaxed and with the full k-points, this state lies 38 meV per Ni below parallel spins.", "In its magnetic order, a distortion strains the crystal by up to 1.6%, which is averaged out in the structure that is given."]}}